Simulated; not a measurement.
{"formula": "AuGa4Se7", "space_group": "Pmn2_1", "property": "electric field gradients and quadrupole couplings", "method": {"name": "r²SCAN+rVV10", "program": "dft", "known_error": "These runs use's own PAW data, which differ from the ground state's."}, "notes": ["The gradients are for atoms at rest. Vzz is the tensor's principal value of largest size. A coupling is the size of eQVzz/h, for the isotope's tabulated quadrupole moment Q (Stone, IAEA, INDC(NDS)-0833, 2021). A site's number counts its element's sites in the structure's order.", "Spin–orbit coupling is left out, which can move the gradients at and beside Au. In our tests it moved some heavy elements' by next to nothing, and Bi's in Bi₂Se₃ by over half."], "structure": {"cell": {"a": 14.745, "b": 6.881, "c": 6.462}, "sites": [["Au", "2a", 0, 0.1532, 0], ["Ga", "4b", 0.1293, 0.6719, 0.1209], ["Ga", "4b", 0.2421, 0.8303, 0.6005], ["Se", "2a", 0, 0.8004, 0.9383], ["Se", "4b", 0.1115, 0.6592, 0.4833], ["Se", "4b", 0.1378, 0.3574, 0.9482], ["Se", "4b", 0.2361, 0.1649, 0.4781]], "relaxed_in": "r²SCAN+rVV10", "starting_structure": "a calculated one from the Alexandria database"}, "values": {"sites": {"Au": {"Vzz_1e21_V_per_m2": 34.7, "asymmetry": 0.67, "Vzz_axis": "along c", "isotope": "197Au", "quadrupole_coupling_size_MHz": 459, "highest_NQR_line_MHz": 246}, "Ga1": {"Vzz_1e21_V_per_m2": -4.92, "asymmetry": 0.55, "isotope": "69Ga", "quadrupole_coupling_size_MHz": 20.3, "highest_NQR_line_MHz": 10.7}, "Ga2": {"Vzz_1e21_V_per_m2": 3.09, "asymmetry": 0.49, "isotope": "69Ga", "quadrupole_coupling_size_MHz": 12.8, "highest_NQR_line_MHz": 6.64}, "Se1": {"Vzz_1e21_V_per_m2": -18.0, "asymmetry": 0.44}, "Se2": {"Vzz_1e21_V_per_m2": -25.6, "asymmetry": 0.33}, "Se3": {"Vzz_1e21_V_per_m2": -21.3, "asymmetry": 0.36}, "Se4": {"Vzz_1e21_V_per_m2": -18.1, "asymmetry": 0.27}}}, "ground_state": {"method": "r²SCAN+rVV10", "program": "dft", "energy_above_hull_meV_per_atom": 126, "magnetic_order": "none"}, "notes_on_the_results": {"notes": ["By Löwdin's projections in the DFT code, Au's d orbitals hold 9.69 electrons, and dxy + dx²−y² − (dxz + dyz)/2 − dz² is −0.14, with z along the axis of Vzz. These counts move charge from anions to cations, so they compare only between sites with like neighbours, and to about 0.03 electron. A positive imbalance makes Vzz more positive, but uneven p orbitals, which aren't counted, often outweigh it.", "The gradient at Au is less sure than the known error says. Those of linear gold(I) were 11 to 38% too small, and those of square-planar gold(III) up to 1.9 mm/s off, most of all where the measured one is near zero.", "At Ga1, Ga2, Se1, Se2, Se3 and Se4, a coarser mesh of k-points may change the gradient by up to a quarter, or by 0.04 × 10²¹ V/m² where it is small.", "The remaining notes are on the crystal's structure and ground state.", "The ground state's Fermi level lies about 0.3 eV below a gap of about 1.5 eV, with 2 holes between them for every 24 atoms."]}, "run_times": {"this_property": ["r²SCAN+rVV10 single point with electric field gradients (24 atoms, 294 k-points): 99 s on 16 vCPUs (Intel Xeon).", "r²SCAN+rVV10 single point with electric field gradients on a coarser k-mesh as a check (24 atoms, 144 k-points): 2.2 min on 4 vCPUs (Intel Xeon).", "r²SCAN+rVV10 single point (24 atoms, 144 k-points): 87 s on 16 vCPUs (Intel Xeon).", "Together these used 58 vCPU-minutes."]}}